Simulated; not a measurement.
{"formula": "AgAlTe2", "space_group": "I-42d", "property": "each d shell's own U and V, and the gap and moments with them", "method": {"name": "linear response for U and V, starting from the crystal as relaxed in r²SCAN+rVV10", "program": "dft", "settings": {"element": "Ag"}, "run_in": "PBEsol+U+V", "as_run": ["Linear response in the DFT code, in PBEsol, gives this crystal no U. Ag has a full d shell, with every orbital at least 98% filled, and a full shell barely responds to a shift of its levels, so that a U from it would mean nothing."], "in_general": "U, the repulsion within a d shell, and V, that with the ligands' p shells, come from their occupations' response to shifted levels, self-consistently in PBEsol, on the ground state's structure and magnetic order. A U belongs to its functional and orbitals, here the 2+ ions'. Gaps missed measured ones by 0.7 eV on average. A 3d oxide's valence top can be falsely O p, as in LiCoO₂. The DFT code calculates the states, their responses and each U and V. Our own scripts take means, gaps and orbitals' shares from its outputs, and the middle of any V that it gives only as a range."}, "values": {"mean_U_by_linear_response_in_eV": null, "mean_V_to_the_ligands_by_linear_response_in_eV": null, "band_gap_by_PBEsol+U+V_in_eV": null, "largest_moment_of_an_atom_by_PBEsol+U+V_in_μB": null, "d_share_of_the_valence-band_top_by_PBEsol+U+V_in_%": null}, "structure": {"cell": {"a": 6.344, "c": 12.019}, "sites": [["Ag", "4a", 0, 0, 0], ["Al", "4b", 0, 0, 0.5], ["Te", "8d", 0.2706, 0.25, 0.125]], "relaxed_in": "r²SCAN+rVV10", "starting_structure": "a measured one from the Crystallography Open Database"}, "notes_on_the_results": {"notes": ["Linear response in the DFT code, in PBEsol, gives this crystal no U. Ag has a full d shell, with every orbital at least 98% filled, and a full shell barely responds to a shift of its levels, so that a U from it would mean nothing."]}, "run_times": {"this_calculation": ["PBEsol+U+V ground state (8 atoms, 2×2×2 k-mesh): 2 s on 16 vCPUs (AMD EPYC)."]}}